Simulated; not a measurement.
{"formula": "La3Mg2Ni4", "space_group": "C2/m", "property": "orbital make-up of the electronic states", "method": {"name": "r²SCAN, with Löwdin's projections of the states", "program": "our DFT code", "known_error": "In our tests on 61 crystals, our DFT code and VASP agreed within 0.05 eV on a centre and 1 point on a share nine times in ten, but another choice of orbitals often changes a share by 10 to 60% of itself, and typically moves a centre by 0.1 eV, or by 0.3 for an early metal's d and 0.7 for a metal's p."}, "notes": ["Our DFT code projects the states on free atoms' orbitals, made orthogonal by Löwdin's method, and our own script averages over energy, so counts and shares are approximate.", "A shell's centre is the mean energy of the middle 80% of its filled states, over all its element's atoms, and its marks are the means around their 10% and 90% points. Its count includes its share of the bonds, so a formally empty shell has one too.", "Energies are from the Fermi level, and states are counted down to −12 eV, or −17 for La 5d. A shell may have gaps between its marks, so its centre is a mean and needn't be a level. Weight in a distant band can pull a mark far out, and the centre too.", "Densities of states are of both spins, and are converged to about 5%, except beside narrow peaks and in dips. Those at the Fermi level are averaged over about 0.1 eV, so beside a steep edge they take in its tail.", "The rest of the states lies in shells that aren't named, such as most elements' outer s, or in no orbital, as between the atoms. Most metals' empty p shells aren't projected on, so their neighbours' counts and shares take in part of that weight.", "The d shell of La is wide enough to take in part of the neighbours' states, so its weight in the filled states and at the Fermi level can be too high.", "The f shell of La is empty in the free atom, so its count is mixed in from other states, and its weight in the filled states and at the Fermi level depends much on the projection."], "structure": {"cell": {"a": 10.209, "b": 4.101, "c": 9.189, "beta": 96.1}, "sites": [["La", "2a", 0, 0, 0], ["La", "4i", 0.3736, 0, 0.6208], ["Mg", "4i", 0.3243, 0, 0.2136], ["Ni", "4i", 0.0761, 0, 0.6145], ["Ni", "4i", 0.2823, 0, 0.9314]], "relaxed_in": "r²SCAN", "starting_structure": "a calculated one from the Alexandria database"}, "values": {"filled_shells": {"La 5d": {"electrons_per_atom": 2.5, "centre_eV": -1.89, "lower_mark_eV": -3.8, "upper_mark_eV": -0.3}, "La 4f": {"electrons_per_atom": 0.2, "centre_eV": -1.49, "lower_mark_eV": -2.6, "upper_mark_eV": -0.3}, "Ni 3d": {"electrons_per_atom": 8.9, "centre_eV": -1.67, "lower_mark_eV": -2.4, "upper_mark_eV": -0.9}}, "states_at_the_fermi_level_per_eV_per_atom": 0.53, "mean_states_per_eV_per_atom_in_ranges_from_the_fermi_level": {"−1.5 to 0 eV": 1.41, "−0.3 to 0 eV": 0.76, "0 to 0.3 eV": 0.49, "0 to 1.5 eV": 0.85}, "shares_at_the_fermi_level_percent": {"La 5d": 44, "Ni 3d": 29, "La 4f": 3, "the rest": 24}, "states_at_the_fermi_level_per_eV_per_atom_of_its_element": {"La 5d": 0.7, "La 4f": 0.053, "Ni 3d": 0.35}}, "ground_state": {"method": "r²SCAN", "program": "our DFT code", "energy_above_hull_meV_per_atom": 52, "magnetic_order": "none"}, "notes_on_the_results": {"notes": ["Within 1.5 eV of the Fermi level the density of states, per eV and atom and averaged over about 0.1 eV, is highest (2.75) at −1.25 eV. It stays above half of that from −2.48 to −0.93 eV, which reaches beyond those 1.5 eV. Within 1.5 eV of the Fermi level it is lowest (0.48) at +0.15 eV."]}, "run_times": {"this_property": ["Our DFT code, r²SCAN single point with density of states (9 atoms, 324 k-points, 2,312-point k-mesh for the density of states): 49 s on 16 vCPUs (AMD EPYC)."]}}